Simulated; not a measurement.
{"formula": "C11H11FN2O", "space_group": "P2_1", "property": "refractive index and optical absorption", "method": {"name": "r²SCAN+rVV10 by independent particles, moved to HSE06's gap, without excitons, local fields, phonons or spin–orbit coupling", "program": "dft", "known_error": "In our tests on three crystals of molecules or rare-gas atoms the refractive index was 6 to 9% too high, partly because their relaxed cells are denser than the measured ones."}, "notes": ["Local fields, which are strong in a molecule or a molecular ion, would lower the index most along its bonds, and can halve the birefringence, though they hardly changed a carbonate's.", "The onsets rest on HSE06's gap, which is too narrow in such crystals, and leave out excitons, which lower a real edge and so take back much of that error, or reverse it. In our two tests, that gap lay 0.3 and 0.4 eV above the measured edge of absorption.", "The remaining notes are on the crystal's structure and ground state.", "In a crystal of molecules, the gap in r²SCAN+rVV10 was typically 35 to 45% narrower than by G₀W₀ in our tests."], "structure": {"cell": {"a": 6.952, "b": 5.307, "c": 12.545, "beta": 95.45}, "sites": [["C", "2a", 0.0143, 0, 0.3737], ["C", "2a", 0.0238, 0.671, 0.7098], ["C", "2a", 0.0864, 0.39, 0.2886], ["C", "2a", 0.1606, 0.0436, 0.4549], ["C", "2a", 0.1876, 0.6192, 0.7948], ["C", "2a", 0.2166, 0.0215, 0.0684], ["C", "2a", 0.2343, 0.4365, 0.3688], ["C", "2a", 0.2675, 0.2621, 0.4503], ["C", "2a", 0.347, 0.9871, 0.1559], ["C", "2a", 0.3724, 0.7412, 0.7601], ["C", "2a", 0.4005, 0.3487, 0.0794], ["H", "2a", 0.056, 0.5267, 0.2248], ["H", "2a", 0.0695, 0.3284, 0.6262], ["H", "2a", 0.0985, 0.901, 0.0382], ["H", "2a", 0.155, 0.7066, 0.8704], ["H", "2a", 0.1906, 0.9115, 0.5203], ["H", "2a", 0.2208, 0.3203, 0.8869], ["H", "2a", 0.3218, 0.6052, 0.37], ["H", "2a", 0.3668, 0.8389, 0.2145], ["H", "2a", 0.352, 0.9445, 0.7505], ["H", "2a", 0.4043, 0.6597, 0.6838], ["H", "2a", 0.4677, 0.5276, 0.0654], ["O", "2a", 0.2169, 0.3578, 0.8089], ["N", "2a", 0.2512, 0.2488, 0.021], ["N", "2a", 0.4628, 0.1967, 0.1621], ["F", "2a", 0.4086, 0.3102, 0.53]], "relaxed_in": "r²SCAN+rVV10", "starting_structure": "a measured one from the Crystallography Open Database"}, "values": {"refractive_index_at_long_wavelengths": 1.73, "electronic_permittivity": 3.0, "refractive_index_at_589_nm": 1.77, "refractive_index_at_589_nm_by_polarisation": {"at 39° from a": 1.61, "along b": 1.79, "at 44° from c": 1.9}, "birefringence_at_long_wavelengths": 0.267, "birefringence_at_589_nm": 0.292, "abbe_number": 29, "onset_of_direct_absorption_at_1_per_μm_eV": 5.04, "onset_above_band_gap_eV": 0.07, "onset_of_direct_absorption_at_10_per_μm_eV": 5.28, "direct_absorption_at_589_nm_per_μm": 0, "efficiency_of_an_ideal_solar_cell_0.5_μm_thick_by_direct_absorption_percent": 0.0}, "ground_state": {"method": "r²SCAN+rVV10", "program": "dft", "energy_above_hull_meV_per_atom": 243, "magnetic_order": "none"}, "notes_on_the_results": {"notes": ["Every transition is moved up by 0.84 eV, which makes the least direct gap 5.02 eV, as in HSE06. The band gap in HSE06 is 4.97 eV, and without phonons nothing is absorbed between the two.", "The transition across r²SCAN+rVV10's least direct gap, at Γ, is weak: its Kane energy 2|p|²/m is 0.22 eV, as a mean over polarisations. The first transition at that point whose mean Kane energy is 1 eV or more lies 0.52 eV higher.", "Some polarisation reaches 1 per μm at 5.02 eV, and at 5.26 eV all of them do, a spread of 0.24 eV. The first polarisation lies along b and the last along a, 90° apart.", "Up to 12 eV, the mean ε₂, smoothed by 0.1 eV, has peaks of 5.8 at 6.0 eV, 2.7 at 6.9 eV, 1.5 at 7.6 eV and 1.3 at 8.5 eV.", "The remaining notes are on the crystal's structure and ground state.", "Its volume ends 8% smaller than in the measured structure from which it began. The calculation leaves out thermal and zero-point expansion."]}, "run_times": {"this_property": ["HSE06 single point with band energies (52 atoms, 12 k-points, bands at 7 k-points): 33 s on 16 vCPUs (AMD EPYC).", "r²SCAN+rVV10 single point with independent-particle optics (52 atoms, 40 k-points, 20-point k-mesh for the optics, 196 bands, k·p interpolation between the k-points): 37 s on 16 vCPUs (AMD EPYC).", "r²SCAN+rVV10 single point with independent-particle optics (52 atoms, 40 k-points, 1 k-point for the optics, 76 empty bands): 34 s on 16 vCPUs (AMD EPYC).", "Together these used 28 vCPU-minutes."]}}